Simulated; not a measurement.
{"formula": "Au4Zn3Ga", "space_group": "I4/mmm", "property": "Bader charges", "method": {"name": "r²SCAN, with Bader's analysis of the density", "program": "our DFT code", "known_error": "In our tests on over 100 crystals, our DFT code's and VASP's mean charges of an element differed by 0.01 e in the median, and by about 0.3 e at most, in perchlorates, where our DFT code's match a calculation with all the electrons."}, "notes": ["A Bader charge is not an oxidation state: in a salt it's usually smaller, and in an alloy it also counts how the atoms share the space.", "Our own script averages the atoms' charges, and gives any maximum of the density on a bond between two like atoms of a non-metal or metalloid to those atoms.", "Electrons between the atoms, as in an electride, count as an atom's unless the density has a maximum there.", "The values leave out spin–orbit coupling."], "structure": {"cell": {"a": 4.419, "c": 13.009}, "sites": [["Au", "8g", 0, 0.5, 0.1262], ["Zn", "2a", 0, 0, 0], ["Zn", "4e", 0, 0, 0.2484], ["Ga", "2b", 0, 0, 0.5]], "relaxed_in": "r²SCAN", "starting_structure": "a calculated one from the Alexandria database"}, "values": {"mean_charges_e": {"Au": -0.63, "Zn": 0.63, "Ga": 0.64}, "mean_basin_volumes_Å3": {"Au": 20.1, "Zn": 11.4, "Ga": 12.7}}, "ground_state": {"method": "r²SCAN", "program": "our DFT code", "energy_above_hull_meV_per_atom": 62, "magnetic_order": "none"}, "run_times": {"this_property": ["Our DFT code, r²SCAN single point with Bader charges (8 atoms, 800 k-points): 23 s on 4 vCPUs (AMD EPYC)."]}}